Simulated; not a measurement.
{"series": "on β-Si₃N₄(0001) with 6.0 NH₂ and 6.0 NH per nm²: a precursor of Si binds at N–H and loses OMe as MeOH", "what_changes": "the rest of the precursor", "about": "These values are gathered from the members' own records, and the series may have further members that aren't given here. A pair of members is compared in the methods that have both. The methods disagree on it if two put it in opposite orders, each by more than any stated margin, and it's otherwise too close to tell if one is within that margin. Signs are counted likewise. A percentage is null where the mean size is within the margin. Agreement between methods doesn't show that they're right.", "quantities": [{"quantity": "the barrier from the lowest earlier minimum on the surface to the saddle, in eV", "methods_and_checks": ["Plane-wave PAW DFT on slabs in VASP 6.6.1, with no zero-point terms. A learned potential proposed the structures, r²SCAN+rVV10 converged them, and any other method is a single point on those. This sort of step missed our check against measurements. Against 4 measured apparent activation energies, of silanes with silica's OH and of water with Al–CH₃, with zero-point terms added, r²SCAN+rVV10 was off by 0.27 eV on average (31% of their mean size), and too low in 2. On the same structures the error was 0.26 eV (30%) in HSE06-D3(BJ), 0.28 eV (33%) in rev-vdW-DF2, 0.48 eV (56%) in RPBE. Of 5 differences over 0.3 eV between those cases, r²SCAN+rVV10 had the right sign in 3, and was off by 0.45 eV (55%) on average. One reference was measured in supercritical CO₂, and one is our slope through two measured rates. No barrier of a metal precursor, or on a nitride, was checked. As a rough test of energies, one molecule's ligand exchanges in r²SCAN+rVV10 released this share of a whole cycle's measured heat, which includes the film's condensation: 72% for Al₂O₃. These checks, and any counts of repeated searches, are from calculations in our DFT code, another code. On our DFT code's structures for 81 cases, VASP's barriers and energies differed from that code's by a mean 0.016 eV in r²SCAN+rVV10 (1.4% of their mean size), by 0.009 eV or less in HSE06-D3(BJ) and RPBE (under 1%), and by 0.031 eV in rev-vdW-DF2 (3%). In the 38 quickest of 64 cases that were repeated whole, r²SCAN+rVV10's values differed by a median 0.013 eV (1%). But three of those searches ended with another path or site, and had values up to fourfold, or 1.5 eV, apart. RPBE has no dispersion term, so can put a state that dispersion binds, as it does a large adsorbed molecule, far too high. The methods' agreement is therefore also counted without it. A value “on a cluster” is a hybrid's on the slab, corrected to the named method on a cluster that is cut from it, and so isn't independent of that hybrid's."], "members": [{"member": "Si(OMe)₄", "note": "Its own record lists a doubt.", "r²SCAN+rVV10": 1.09, "CCSD(T) on a cluster": 1.27, "HSE06-D3(BJ)": 1.13, "rev-vdW-DF2": 1.03, "RPBE": 1.65, "ωB97M-V on a cluster": 1.21}, {"member": "SiMe(OMe)₃", "note": "Its own record lists a doubt.", "r²SCAN+rVV10": 1.12, "CCSD(T) on a cluster": 1.28, "HSE06-D3(BJ)": 1.15, "rev-vdW-DF2": 1.06, "RPBE": 1.67, "ωB97M-V on a cluster": 1.23}, {"member": "SiMe₂(OMe)₂", "note": "Its own record lists a doubt.", "r²SCAN+rVV10": 1.18, "CCSD(T) on a cluster": 1.32, "HSE06-D3(BJ)": 1.18, "rev-vdW-DF2": 1.11, "RPBE": 1.77, "ωB97M-V on a cluster": 1.27}], "agreement": {"margin": 0.03, "all methods but CCSD(T) on a cluster and RPBE and ωB97M-V on a cluster": {"on_each_member's_sign": {"agree": 3, "disagree": 0}, "on_each_pair's_order": {"agree": 1, "disagree": 0, "too_close_to_tell": 2}}, "all methods": {"on_each_member's_sign": {"agree": 3, "disagree": 0}, "on_each_pair's_order": {"agree": 1, "disagree": 0, "too_close_to_tell": 2}}, "HSE06-D3(BJ) against r²SCAN+rVV10": {"on_each_member's_sign": {"agree": 3, "disagree": 0}, "on_each_pair's_order": {"agree": 1, "disagree": 0, "too_close_to_tell": 2}, "mean_difference": 0.0233, "mean_absolute_difference_as_percent_of_the_mean_size": 2.1, "mean_absolute_difference_in_changes_between_members_as_percent_of_their_mean_size": 44.4}, "rev-vdW-DF2 against r²SCAN+rVV10": {"on_each_member's_sign": {"agree": 3, "disagree": 0}, "on_each_pair's_order": {"agree": 2, "disagree": 0, "too_close_to_tell": 1}, "mean_difference": -0.0633, "mean_absolute_difference_as_percent_of_the_mean_size": 5.6, "mean_absolute_difference_in_changes_between_members_as_percent_of_their_mean_size": 11.1}, "CCSD(T) on a cluster against r²SCAN+rVV10": {"on_each_member's_sign": {"agree": 3, "disagree": 0}, "on_each_pair's_order": {"agree": 2, "disagree": 0, "too_close_to_tell": 1}, "mean_difference": 0.16, "mean_absolute_difference_as_percent_of_the_mean_size": 14.2, "mean_absolute_difference_in_changes_between_members_as_percent_of_their_mean_size": 44.4}, "RPBE against r²SCAN+rVV10": {"on_each_member's_sign": {"agree": 3, "disagree": 0}, "on_each_pair's_order": {"agree": 2, "disagree": 0, "too_close_to_tell": 1}, "mean_difference": 0.567, "mean_absolute_difference_as_percent_of_the_mean_size": 50.1, "mean_absolute_difference_in_changes_between_members_as_percent_of_their_mean_size": 44.4}, "ωB97M-V on a cluster against r²SCAN+rVV10": {"on_each_member's_sign": {"agree": 3, "disagree": 0}, "on_each_pair's_order": {"agree": 2, "disagree": 0, "too_close_to_tell": 1}, "mean_difference": 0.107, "mean_absolute_difference_as_percent_of_the_mean_size": 9.4, "mean_absolute_difference_in_changes_between_members_as_percent_of_their_mean_size": 33.3}}}, {"quantity": "the largest rise on the whole way from the reactants to the products, any desorption included, in eV", "methods_and_checks": ["Plane-wave PAW DFT on slabs in VASP 6.6.1, with no zero-point terms. A learned potential proposed the structures, r²SCAN+rVV10 converged them, and any other method is a single point on those. This sort of step missed our check against measurements. Against 4 measured apparent activation energies, of silanes with silica's OH and of water with Al–CH₃, with zero-point terms added, r²SCAN+rVV10 was off by 0.27 eV on average (31% of their mean size), and too low in 2. On the same structures the error was 0.26 eV (30%) in HSE06-D3(BJ), 0.28 eV (33%) in rev-vdW-DF2, 0.48 eV (56%) in RPBE. Of 5 differences over 0.3 eV between those cases, r²SCAN+rVV10 had the right sign in 3, and was off by 0.45 eV (55%) on average. One reference was measured in supercritical CO₂, and one is our slope through two measured rates. No barrier of a metal precursor, or on a nitride, was checked. As a rough test of energies, one molecule's ligand exchanges in r²SCAN+rVV10 released this share of a whole cycle's measured heat, which includes the film's condensation: 72% for Al₂O₃. These checks, and any counts of repeated searches, are from calculations in our DFT code, another code. On our DFT code's structures for 81 cases, VASP's barriers and energies differed from that code's by a mean 0.016 eV in r²SCAN+rVV10 (1.4% of their mean size), by 0.009 eV or less in HSE06-D3(BJ) and RPBE (under 1%), and by 0.031 eV in rev-vdW-DF2 (3%). In the 38 quickest of 64 cases that were repeated whole, r²SCAN+rVV10's values differed by a median 0.013 eV (1%). But three of those searches ended with another path or site, and had values up to fourfold, or 1.5 eV, apart. RPBE has no dispersion term, so can put a state that dispersion binds, as it does a large adsorbed molecule, far too high. The methods' agreement is therefore also counted without it. A value “on a cluster” is a hybrid's on the slab, corrected to the named method on a cluster that is cut from it, and so isn't independent of that hybrid's."], "members": [{"member": "Si(OMe)₄", "note": "Its own record lists a doubt.", "r²SCAN+rVV10": 1.09, "CCSD(T) on a cluster": 1.27, "HSE06-D3(BJ)": 1.13, "rev-vdW-DF2": 1.03, "RPBE": 1.9, "ωB97M-V on a cluster": 1.21}, {"member": "SiMe(OMe)₃", "note": "Its own record lists a doubt.", "r²SCAN+rVV10": 1.12, "CCSD(T) on a cluster": 1.28, "HSE06-D3(BJ)": 1.15, "rev-vdW-DF2": 1.06, "RPBE": 1.92, "ωB97M-V on a cluster": 1.23}, {"member": "SiMe₂(OMe)₂", "note": "Its own record lists a doubt.", "r²SCAN+rVV10": 1.18, "CCSD(T) on a cluster": 1.32, "HSE06-D3(BJ)": 1.18, "rev-vdW-DF2": 1.11, "RPBE": 1.97, "ωB97M-V on a cluster": 1.27}], "agreement": {"margin": 0.03, "all methods but CCSD(T) on a cluster and RPBE and ωB97M-V on a cluster": {"on_each_member's_sign": {"agree": 3, "disagree": 0}, "on_each_pair's_order": {"agree": 1, "disagree": 0, "too_close_to_tell": 2}}, "all methods": {"on_each_member's_sign": {"agree": 3, "disagree": 0}, "on_each_pair's_order": {"agree": 1, "disagree": 0, "too_close_to_tell": 2}}, "HSE06-D3(BJ) against r²SCAN+rVV10": {"on_each_member's_sign": {"agree": 3, "disagree": 0}, "on_each_pair's_order": {"agree": 1, "disagree": 0, "too_close_to_tell": 2}, "mean_difference": 0.0233, "mean_absolute_difference_as_percent_of_the_mean_size": 2.1, "mean_absolute_difference_in_changes_between_members_as_percent_of_their_mean_size": 44.4}, "rev-vdW-DF2 against r²SCAN+rVV10": {"on_each_member's_sign": {"agree": 3, "disagree": 0}, "on_each_pair's_order": {"agree": 2, "disagree": 0, "too_close_to_tell": 1}, "mean_difference": -0.0633, "mean_absolute_difference_as_percent_of_the_mean_size": 5.6, "mean_absolute_difference_in_changes_between_members_as_percent_of_their_mean_size": 11.1}, "CCSD(T) on a cluster against r²SCAN+rVV10": {"on_each_member's_sign": {"agree": 3, "disagree": 0}, "on_each_pair's_order": {"agree": 2, "disagree": 0, "too_close_to_tell": 1}, "mean_difference": 0.16, "mean_absolute_difference_as_percent_of_the_mean_size": 14.2, "mean_absolute_difference_in_changes_between_members_as_percent_of_their_mean_size": 44.4}, "RPBE against r²SCAN+rVV10": {"on_each_member's_sign": {"agree": 3, "disagree": 0}, "on_each_pair's_order": {"agree": 2, "disagree": 0, "too_close_to_tell": 1}, "mean_difference": 0.8, "mean_absolute_difference_as_percent_of_the_mean_size": 70.8, "mean_absolute_difference_in_changes_between_members_as_percent_of_their_mean_size": 22.2}, "ωB97M-V on a cluster against r²SCAN+rVV10": {"on_each_member's_sign": {"agree": 3, "disagree": 0}, "on_each_pair's_order": {"agree": 2, "disagree": 0, "too_close_to_tell": 1}, "mean_difference": 0.107, "mean_absolute_difference_as_percent_of_the_mean_size": 9.4, "mean_absolute_difference_in_changes_between_members_as_percent_of_their_mean_size": 33.3}}}, {"quantity": "the saddle's energy from the gas, in eV", "methods_and_checks": ["Plane-wave PAW DFT on slabs in VASP 6.6.1, with no zero-point terms. A learned potential proposed the structures, r²SCAN+rVV10 converged them, and any other method is a single point on those. This sort of step missed our check against measurements. Against 4 measured apparent activation energies, of silanes with silica's OH and of water with Al–CH₃, with zero-point terms added, r²SCAN+rVV10 was off by 0.27 eV on average (31% of their mean size), and too low in 2. On the same structures the error was 0.26 eV (30%) in HSE06-D3(BJ), 0.28 eV (33%) in rev-vdW-DF2, 0.48 eV (56%) in RPBE. Of 5 differences over 0.3 eV between those cases, r²SCAN+rVV10 had the right sign in 3, and was off by 0.45 eV (55%) on average. One reference was measured in supercritical CO₂, and one is our slope through two measured rates. No barrier of a metal precursor, or on a nitride, was checked. As a rough test of energies, one molecule's ligand exchanges in r²SCAN+rVV10 released this share of a whole cycle's measured heat, which includes the film's condensation: 72% for Al₂O₃. These checks, and any counts of repeated searches, are from calculations in our DFT code, another code. On our DFT code's structures for 81 cases, VASP's barriers and energies differed from that code's by a mean 0.016 eV in r²SCAN+rVV10 (1.4% of their mean size), by 0.009 eV or less in HSE06-D3(BJ) and RPBE (under 1%), and by 0.031 eV in rev-vdW-DF2 (3%). In the 38 quickest of 64 cases that were repeated whole, r²SCAN+rVV10's values differed by a median 0.013 eV (1%). But three of those searches ended with another path or site, and had values up to fourfold, or 1.5 eV, apart. RPBE has no dispersion term, so can put a state that dispersion binds, as it does a large adsorbed molecule, far too high. The methods' agreement is therefore also counted without it. A value “on a cluster” is a hybrid's on the slab, corrected to the named method on a cluster that is cut from it, and so isn't independent of that hybrid's."], "members": [{"member": "Si(OMe)₄", "note": "Its own record lists a doubt.", "r²SCAN+rVV10": 0.39, "CCSD(T) on a cluster": 0.56, "HSE06-D3(BJ)": 0.41, "rev-vdW-DF2": 0.41, "RPBE": 1.9, "ωB97M-V on a cluster": 0.51}, {"member": "SiMe(OMe)₃", "note": "Its own record lists a doubt.", "r²SCAN+rVV10": 0.43, "CCSD(T) on a cluster": 0.59, "HSE06-D3(BJ)": 0.45, "rev-vdW-DF2": 0.45, "RPBE": 1.92, "ωB97M-V on a cluster": 0.54}, {"member": "SiMe₂(OMe)₂", "note": "Its own record lists a doubt.", "r²SCAN+rVV10": 0.59, "CCSD(T) on a cluster": 0.73, "HSE06-D3(BJ)": 0.57, "rev-vdW-DF2": 0.58, "RPBE": 1.97, "ωB97M-V on a cluster": 0.68}], "agreement": {"margin": 0.03, "all methods but CCSD(T) on a cluster and RPBE and ωB97M-V on a cluster": {"on_each_member's_sign": {"agree": 3, "disagree": 0}, "on_each_pair's_order": {"agree": 3, "disagree": 0}}, "all methods": {"on_each_member's_sign": {"agree": 3, "disagree": 0}, "on_each_pair's_order": {"agree": 2, "disagree": 0, "too_close_to_tell": 1}}, "HSE06-D3(BJ) against r²SCAN+rVV10": {"on_each_member's_sign": {"agree": 3, "disagree": 0}, "on_each_pair's_order": {"agree": 3, "disagree": 0}, "mean_difference": 0.00667, "mean_absolute_difference_as_percent_of_the_mean_size": 4.3, "mean_absolute_difference_in_changes_between_members_as_percent_of_their_mean_size": 20.0}, "rev-vdW-DF2 against r²SCAN+rVV10": {"on_each_member's_sign": {"agree": 3, "disagree": 0}, "on_each_pair's_order": {"agree": 3, "disagree": 0}, "mean_difference": 0.01, "mean_absolute_difference_as_percent_of_the_mean_size": 3.5, "mean_absolute_difference_in_changes_between_members_as_percent_of_their_mean_size": 15.0}, "CCSD(T) on a cluster against r²SCAN+rVV10": {"on_each_member's_sign": {"agree": 3, "disagree": 0}, "on_each_pair's_order": {"agree": 2, "disagree": 0, "too_close_to_tell": 1}, "mean_difference": 0.157, "mean_absolute_difference_as_percent_of_the_mean_size": 33.3, "mean_absolute_difference_in_changes_between_members_as_percent_of_their_mean_size": 15.0}, "RPBE against r²SCAN+rVV10": {"on_each_member's_sign": {"agree": 3, "disagree": 0}, "on_each_pair's_order": {"agree": 2, "disagree": 0, "too_close_to_tell": 1}, "mean_difference": 1.46, "mean_absolute_difference_as_percent_of_the_mean_size": 310.6, "mean_absolute_difference_in_changes_between_members_as_percent_of_their_mean_size": 65.0}, "ωB97M-V on a cluster against r²SCAN+rVV10": {"on_each_member's_sign": {"agree": 3, "disagree": 0}, "on_each_pair's_order": {"agree": 2, "disagree": 0, "too_close_to_tell": 1}, "mean_difference": 0.107, "mean_absolute_difference_as_percent_of_the_mean_size": 22.7, "mean_absolute_difference_in_changes_between_members_as_percent_of_their_mean_size": 15.0}}}, {"quantity": "the adsorption energy, in eV", "methods_and_checks": ["Plane-wave PAW DFT on slabs in VASP 6.6.1, with no zero-point terms. A learned potential proposed the structures, r²SCAN+rVV10 converged them, and any other method is a single point on those. This sort of step missed our check against measurements. Against 4 measured apparent activation energies, of silanes with silica's OH and of water with Al–CH₃, with zero-point terms added, r²SCAN+rVV10 was off by 0.27 eV on average (31% of their mean size), and too low in 2. On the same structures the error was 0.26 eV (30%) in HSE06-D3(BJ), 0.28 eV (33%) in rev-vdW-DF2, 0.48 eV (56%) in RPBE. Of 5 differences over 0.3 eV between those cases, r²SCAN+rVV10 had the right sign in 3, and was off by 0.45 eV (55%) on average. One reference was measured in supercritical CO₂, and one is our slope through two measured rates. No barrier of a metal precursor, or on a nitride, was checked. As a rough test of energies, one molecule's ligand exchanges in r²SCAN+rVV10 released this share of a whole cycle's measured heat, which includes the film's condensation: 72% for Al₂O₃. These checks, and any counts of repeated searches, are from calculations in our DFT code, another code. On our DFT code's structures for 81 cases, VASP's barriers and energies differed from that code's by a mean 0.016 eV in r²SCAN+rVV10 (1.4% of their mean size), by 0.009 eV or less in HSE06-D3(BJ) and RPBE (under 1%), and by 0.031 eV in rev-vdW-DF2 (3%). In the 38 quickest of 64 cases that were repeated whole, r²SCAN+rVV10's values differed by a median 0.013 eV (1%). But three of those searches ended with another path or site, and had values up to fourfold, or 1.5 eV, apart. RPBE has no dispersion term, so can put a state that dispersion binds, as it does a large adsorbed molecule, far too high. The methods' agreement is therefore also counted without it. A value “on a cluster” is a hybrid's on the slab, corrected to the named method on a cluster that is cut from it, and so isn't independent of that hybrid's."], "members": [{"member": "Si(OMe)₄", "note": "Its own record lists a doubt.", "r²SCAN+rVV10": -0.7, "CCSD(T) on a cluster": -0.7, "HSE06-D3(BJ)": -0.72, "rev-vdW-DF2": -0.62, "RPBE": 0.25, "ωB97M-V on a cluster": -0.71}, {"member": "SiMe(OMe)₃", "note": "Its own record lists a doubt.", "r²SCAN+rVV10": -0.69, "CCSD(T) on a cluster": -0.69, "HSE06-D3(BJ)": -0.71, "rev-vdW-DF2": -0.61, "RPBE": 0.25, "ωB97M-V on a cluster": -0.69}, {"member": "SiMe₂(OMe)₂", "note": "Its own record lists a doubt.", "r²SCAN+rVV10": -0.58, "CCSD(T) on a cluster": -0.59, "HSE06-D3(BJ)": -0.62, "rev-vdW-DF2": -0.53, "RPBE": 0.2, "ωB97M-V on a cluster": -0.59}], "agreement": {"margin": 0.03, "all methods but CCSD(T) on a cluster and RPBE and ωB97M-V on a cluster": {"on_each_member's_sign": {"agree": 3, "disagree": 0}, "on_each_pair's_order": {"agree": 2, "disagree": 0, "too_close_to_tell": 1}}, "all methods": {"on_each_member's_sign": {"agree": 0, "disagree": 3}, "on_each_pair's_order": {"agree": 0, "disagree": 2, "too_close_to_tell": 1}}, "HSE06-D3(BJ) against r²SCAN+rVV10": {"on_each_member's_sign": {"agree": 3, "disagree": 0}, "on_each_pair's_order": {"agree": 2, "disagree": 0, "too_close_to_tell": 1}, "mean_difference": -0.0267, "mean_absolute_difference_as_percent_of_the_mean_size": 4.1, "mean_absolute_difference_in_changes_between_members_as_percent_of_their_mean_size": 16.7}, "rev-vdW-DF2 against r²SCAN+rVV10": {"on_each_member's_sign": {"agree": 3, "disagree": 0}, "on_each_pair's_order": {"agree": 2, "disagree": 0, "too_close_to_tell": 1}, "mean_difference": 0.07, "mean_absolute_difference_as_percent_of_the_mean_size": 10.7, "mean_absolute_difference_in_changes_between_members_as_percent_of_their_mean_size": 25.0}, "CCSD(T) on a cluster against r²SCAN+rVV10": {"on_each_member's_sign": {"agree": 3, "disagree": 0}, "on_each_pair's_order": {"agree": 2, "disagree": 0, "too_close_to_tell": 1}, "mean_difference": -0.00333, "mean_absolute_difference_as_percent_of_the_mean_size": 0.5, "mean_absolute_difference_in_changes_between_members_as_percent_of_their_mean_size": 8.3}, "RPBE against r²SCAN+rVV10": {"on_each_member's_sign": {"agree": 0, "disagree": 3}, "on_each_pair's_order": {"agree": 0, "disagree": 2, "too_close_to_tell": 1}, "mean_difference": 0.89, "mean_absolute_difference_as_percent_of_the_mean_size": 135.5, "mean_absolute_difference_in_changes_between_members_as_percent_of_their_mean_size": 141.7}, "ωB97M-V on a cluster against r²SCAN+rVV10": {"on_each_member's_sign": {"agree": 3, "disagree": 0}, "on_each_pair's_order": {"agree": 2, "disagree": 0, "too_close_to_tell": 1}, "mean_difference": -0.00667, "mean_absolute_difference_as_percent_of_the_mean_size": 1.0, "mean_absolute_difference_in_changes_between_members_as_percent_of_their_mean_size": 8.3}}}, {"quantity": "the reaction energy, in eV", "methods_and_checks": ["Plane-wave PAW DFT on slabs in VASP 6.6.1, with no zero-point terms. A learned potential proposed the structures, r²SCAN+rVV10 converged them, and any other method is a single point on those. This sort of step missed our check against measurements. Against 4 measured apparent activation energies, of silanes with silica's OH and of water with Al–CH₃, with zero-point terms added, r²SCAN+rVV10 was off by 0.27 eV on average (31% of their mean size), and too low in 2. On the same structures the error was 0.26 eV (30%) in HSE06-D3(BJ), 0.28 eV (33%) in rev-vdW-DF2, 0.48 eV (56%) in RPBE. Of 5 differences over 0.3 eV between those cases, r²SCAN+rVV10 had the right sign in 3, and was off by 0.45 eV (55%) on average. One reference was measured in supercritical CO₂, and one is our slope through two measured rates. No barrier of a metal precursor, or on a nitride, was checked. As a rough test of energies, one molecule's ligand exchanges in r²SCAN+rVV10 released this share of a whole cycle's measured heat, which includes the film's condensation: 72% for Al₂O₃. These checks, and any counts of repeated searches, are from calculations in our DFT code, another code. On our DFT code's structures for 81 cases, VASP's barriers and energies differed from that code's by a mean 0.016 eV in r²SCAN+rVV10 (1.4% of their mean size), by 0.009 eV or less in HSE06-D3(BJ) and RPBE (under 1%), and by 0.031 eV in rev-vdW-DF2 (3%). In the 38 quickest of 64 cases that were repeated whole, r²SCAN+rVV10's values differed by a median 0.013 eV (1%). But three of those searches ended with another path or site, and had values up to fourfold, or 1.5 eV, apart. RPBE has no dispersion term, so can put a state that dispersion binds, as it does a large adsorbed molecule, far too high. The methods' agreement is therefore also counted without it. A value “on a cluster” is a hybrid's on the slab, corrected to the named method on a cluster that is cut from it, and so isn't independent of that hybrid's."], "members": [{"member": "Si(OMe)₄", "note": "Its own record lists a doubt.", "r²SCAN+rVV10": -0.14, "HSE06-D3(BJ)": -0.27, "rev-vdW-DF2": -0.1, "RPBE": 0.66}, {"member": "SiMe(OMe)₃", "note": "Its own record lists a doubt.", "r²SCAN+rVV10": -0.04, "CCSD(T) on a cluster": -0.15, "HSE06-D3(BJ)": -0.19, "rev-vdW-DF2": -0.02, "RPBE": 0.59, "ωB97M-V on a cluster": -0.15}, {"member": "SiMe₂(OMe)₂", "note": "Its own record lists a doubt.", "r²SCAN+rVV10": 0.11, "CCSD(T) on a cluster": 0.0, "HSE06-D3(BJ)": -0.05, "rev-vdW-DF2": 0.12, "RPBE": 0.7, "ωB97M-V on a cluster": 0.0}], "agreement": {"margin": 0.03, "all methods but RPBE and CCSD(T) on a cluster and ωB97M-V on a cluster": {"on_each_member's_sign": {"agree": 1, "disagree": 1, "too_close_to_tell": 1}, "on_each_pair's_order": {"agree": 3, "disagree": 0}}, "all methods": {"on_each_member's_sign": {"agree": 0, "disagree": 3}, "on_each_pair's_order": {"agree": 2, "disagree": 1}}, "HSE06-D3(BJ) against r²SCAN+rVV10": {"on_each_member's_sign": {"agree": 2, "disagree": 1}, "on_each_pair's_order": {"agree": 3, "disagree": 0}, "mean_difference": -0.147, "mean_absolute_difference_as_percent_of_the_mean_size": 151.7, "mean_absolute_difference_in_changes_between_members_as_percent_of_their_mean_size": 12.0}, "rev-vdW-DF2 against r²SCAN+rVV10": {"on_each_member's_sign": {"agree": 2, "disagree": 0, "too_close_to_tell": 1}, "on_each_pair's_order": {"agree": 3, "disagree": 0}, "mean_difference": 0.0233, "mean_absolute_difference_as_percent_of_the_mean_size": 24.1, "mean_absolute_difference_in_changes_between_members_as_percent_of_their_mean_size": 12.0}, "RPBE against r²SCAN+rVV10": {"on_each_member's_sign": {"agree": 1, "disagree": 2}, "on_each_pair's_order": {"agree": 2, "disagree": 1}, "mean_difference": 0.673, "mean_absolute_difference_as_percent_of_the_mean_size": 696.6, "mean_absolute_difference_in_changes_between_members_as_percent_of_their_mean_size": 84.0}, "CCSD(T) on a cluster against r²SCAN+rVV10": {"on_each_member's_sign": {"agree": 1, "disagree": 0, "too_close_to_tell": 1}, "on_each_pair's_order": {"agree": 1, "disagree": 0}, "mean_difference": -0.11, "mean_absolute_difference_as_percent_of_the_mean_size": 146.7, "mean_absolute_difference_in_changes_between_members_as_percent_of_their_mean_size": 0.0}, "ωB97M-V on a cluster against r²SCAN+rVV10": {"on_each_member's_sign": {"agree": 1, "disagree": 0, "too_close_to_tell": 1}, "on_each_pair's_order": {"agree": 1, "disagree": 0}, "mean_difference": -0.11, "mean_absolute_difference_as_percent_of_the_mean_size": 146.7, "mean_absolute_difference_in_changes_between_members_as_percent_of_their_mean_size": 0.0}}}]}